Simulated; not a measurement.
{"formula": "BaEr2ZnO5", "space_group": "Pnma", "property": "Bader charges", "method": {"name": "r²SCAN, with Bader's analysis of the density", "program": "our DFT code", "known_error": "In our tests on ten compounds of lanthanides with 4f in the core, our DFT code's charge on the lanthanide was 0.03 to 0.08 e higher than VASP's, and no other element's differed by more."}, "notes": ["A Bader charge is not an oxidation state: in a salt it's usually smaller, and in an alloy it also counts how the atoms share the space.", "Our own script averages the atoms' charges, and gives any maximum of the density on a bond between two like atoms of a non-metal or metalloid to those atoms.", "The remaining notes are on the crystal's structure and ground state.", "Er is calculated as trivalent, with its 4f electrons held in the core, so their moment and levels are left out. Its PAW file is pslibrary's, regenerated with an added f projector that was set by agreement with VASP.", "The gap in r²SCAN is usually too narrow, but the 4f levels that are left out, above all Pr's and Tb's, can really lie inside a wide gap, and make the real one narrower still."], "structure": {"cell": {"a": 12.22, "b": 5.662, "c": 7}, "sites": [["Ba", "4c", 0.1007, 0.25, 0.0776], ["Er", "4c", 0.2079, 0.25, 0.6207], ["Er", "4c", 0.4255, 0.25, 0.9008], ["Zn", "4c", 0.3492, 0.25, 0.309], ["O", "4c", 0.3984, 0.25, 0.5771], ["O", "8d", 0.0658, 0.5014, 0.6645], ["O", "8d", 0.2247, 0.0002, 0.3605]], "relaxed_in": "r²SCAN", "starting_structure": "a measured one from the Crystallography Open Database"}, "values": {"mean_charges_e": {"Ba": 1.54, "Er": 2.15, "Zn": 1.24, "O": -1.42}, "mean_basin_volumes_Å3": {"Ba": 22.4, "Er": 12.3, "Zn": 9.3, "O": 13.0}}, "ground_state": {"method": "r²SCAN", "program": "our DFT code", "energy_above_hull_meV_per_atom": 1, "magnetic_order_without_4f_moments": "none"}, "run_times": {"this_property": ["Our DFT code, r²SCAN single point with Bader charges (36 atoms, 80 k-points): 26 s on 16 vCPUs (AMD EPYC)."]}}